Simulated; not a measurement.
{"formula": "KNp3O9", "space_group": "P1", "property": "altermagnetism and spin splitting", "method": {"name": "r²SCAN+U (U = 1 eV on Np)", "program": "dft", "known_error": "Its classing of a given order agreed with a second analysis for all 137 antiferromagnets in our tests, so it is as sure as the calculated order and structure."}, "notes": ["The values leave out spin–orbit coupling.", "The remaining notes are on the crystal's structure and ground state.", "The moments on neptunium are the spins alone, without the orbital moment, which opposes the spin and is usually as large or larger. The real moments on neptunium, and their order, may be quite different, or they may vanish.", "With spin–orbit coupling a gap in r²SCAN+U is usually too narrow, so it needn't be nearer the real one than the gap without.", "r²SCAN+U can choose the wrong magnetic order, or give one to a crystal that really has none.", "With a U, an order of the f orbitals can distort a crystal far more than it really does."], "values": {"is_altermagnet": false, "largest_spin_moment_within_a_sphere_μB": 1.78}, "structure": {"cell": {"a": 4.153, "b": 7.985, "c": 8.058, "alpha": 60.64, "beta": 89.76, "gamma": 89.62}, "sites": [["K", "1a", 0, 0, 0], ["Np", "1a", 0.4967, 0.0286, 0.371], ["Np", "1a", 0.4971, 0.529, 0.8713], ["Np", "1a", 0.4976, 0.5283, 0.3714], ["O", "1a", 0.4909, 0.2454, 0.4511], ["O", "1a", 0.4953, 0.6214, 0.0486], ["O", "1a", 0.4968, 0.218, 0.0972], ["O", "1a", 0.4969, 0.8327, 0.6377], ["O", "1a", 0.4992, 0.4384, 0.6933], ["O", "1a", 0.5017, 0.82, 0.2737], ["O", "1a", 0.9969, 0.0261, 0.3607], ["O", "1a", 0.9971, 0.525, 0.8733], ["O", "1a", 0.9972, 0.537, 0.3619]], "relaxed_in": "r²SCAN+U (U = 1 eV on Np)", "starting_structure": "a calculated one from the Alexandria database"}, "ground_state": {"method": "r²SCAN+U", "program": "dft", "energy_above_hull_meV_per_atom": 55, "magnetic_order": "antiferromagnetic"}, "notes_on_the_results": {"notes": ["In the calculated order, spins are opposed in all of the Np1–Np3 pairs at 3.99 Å and in none of the Np2–Np3 pairs at 4.03 Å. An element's sites are numbered as they come in the structure. The real crystal's pattern can be another.", "It isn't an altermagnet, since a translation takes one spin's atoms to the other's, which makes the two spins' bands the same at every k-point. None of the orders that were searched is one.", "The remaining notes are on the crystal's structure and ground state.", "The crystal's structure is within 0.1 Å of space group Pm.", "The crystal's relaxation began in space group P6/mmm with 13 atoms in the primitive cell, and didn't keep that symmetry."]}}